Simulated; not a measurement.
{"formula": "Ac3O4Br", "space_group": "Cmcm", "property": "relaxed structure and formation energy", "method": {"name": "r²SCAN", "program": "dft", "known_error": "On oxides and halides in our tests, it missed measured formation enthalpies by 0.07 eV per atom and volumes by 1% on average."}, "notes": ["A learned potential took the relaxation's first steps, and DFT finished it. No distortion of lower symmetry was looked for, except any that an order of spins or orbitals brings, so the crystal may be unstable against one.", "The values with spin–orbit coupling rest on a further run, with no atom moved. All the others leave it out.", "The hull is built from a list of measured and predicted phases of these elements, in the same method. Most of those were relaxed by a learned potential and then loosely by DFT, which in a few left the potential's cell as it was.", "A label such as Ac1 counts that element's sites, in the structure's order.", "The formation energy is relative to fcc Ac, O₂ molecules and solid Br₂.", "Our list of phases has no other structure of this formula, so none was compared.", "Actinium has no stable isotope, so this crystal is radioactive.", "The gap in r²SCAN is typically 20 to 30% too narrow, by our tests.", "With spin–orbit coupling a gap in r²SCAN is usually too narrow, so it needn't be nearer the real one than the gap without."], "structure": {"cell": {"a": 4.412, "b": 13.091, "c": 12.849}, "sites": [["Ac", "4c", 0, 0.3774, 0.25], ["Ac", "8f", 0, 0.3241, 0.6006], ["O", "4c", 0, 0.5619, 0.25], ["O", "4c", 0, 0.7954, 0.25], ["O", "8f", 0, 0.2659, 0.0903], ["Br", "4a", 0, 0, 0]], "relaxed_in": "r²SCAN", "before_relaxation": {"source": "a guess, made by putting other elements into another crystal's structure, and relaxing or resizing it with learned potentials", "space_group": "Cmcm", "cell": {"a": 4.404, "b": 12.904, "c": 12.749}, "sites": [["Ac", "4c", 0, 0.3754, 0.25], ["Ac", "8f", 0, 0.3283, 0.5988], ["O", "4c", 0, 0.5599, 0.25], ["O", "4c", 0, 0.7929, 0.25], ["O", "8f", 0, 0.2643, 0.0901], ["Br", "4a", 0, 0, 0]]}}, "values": {"formation_energy_eV_per_atom": -3.479, "energy_above_hull_meV_per_atom": 11, "cohesive_energy_eV_per_atom": 6.39, "band_gap_eV": 3.45, "gap_is_direct": true, "least_direct_gap_eV": 3.45, "density_g_per_cm3": 7.38, "volume_Å3_per_atom": 23.19, "magnetic_order": "none", "formation_energy_with_spin_orbit_eV_per_atom": -3.476, "band_gap_with_spin_orbit_eV": 3.33, "least_direct_gap_with_spin_orbit_eV": 3.33, "dimensions_of_bonding": 3, "is_polar": false, "nearest_neighbours_Å": {"Ac–O": 2.41, "Ac–Br": 3.44}, "neighbours": {"Ac1": "5 O (1 at 2.41, 2 at 2.45 and 2 at 2.52 Å)", "Ac2": "5 O at 2.43 to 2.57 Å and 2 Br at 3.44 Å", "O1": "3 Ac (1 at 2.41 and 2 at 2.43 Å)", "O2": "4 Ac (2 at 2.45 and 2 at 2.48 Å)", "O3": "4 Ac (2 at 2.50, 1 at 2.52 and 1 at 2.57 Å)", "Br": "4 Ac at 3.44 Å"}, "shortest_distances_of_other_pairs_Å": {"Ac–Ac": 3.84}, "lowest_mixture_of_other_formulas": [{"formula": "Ac2O3", "space_group": "P-3m1", "share_of_atoms": 0.625, "formation_energy_eV_per_atom": -3.6, "structure_is_from": "the Materials Project"}, {"formula": "AcOBr", "space_group": "P4/nmm", "share_of_atoms": 0.375, "formation_energy_eV_per_atom": -3.309, "structure_is_from": "the Materials Project"}], "energy_above_that_mixture_meV_per_atom": 11}, "notes_on_the_results": {"notes": ["Through its 5 O, Ac1 shares edges with 4 Ac, and corners with 6 Ac (Ac–O–Ac 127 to 128°). Through its 5 O and 2 Br, Ac2 shares edges with 8 Ac, and corners with 4 Ac.", "The relaxed crystal is itself among the listed phases, one built by analogy with a form of Y₃O₄Br.", "No moments survive from a start with parallel spins.", "The band gap is direct, at Γ."]}, "run_times": {"relaxation_and_ground_state": ["The learned potential PET-MAD, first guess at the structure, which DFT may not use (16 atoms): 18 s on 4 vCPUs (AMD EPYC).", "r²SCAN single point, 3 runs (16 atoms): from 22 s (24 k-points) to 56 s (24 k-points, spin-polarised) on 4 vCPUs, summing to 2.2 min.", "r²SCAN relaxation (16 atoms, 24 k-points, 7 steps): 72 s on 4 vCPUs (AMD EPYC).", "r²SCAN single point with band energies (16 atoms, 24 k-points, bands at 56 k-points): 12 s on 16 vCPUs (AMD EPYC).", "r²SCAN single point with band energies (16 atoms, 24 k-points, bands at 10 k-points): 14 s on 4 vCPUs (AMD EPYC).", "r²SCAN+SOC single point with band energies, 2 runs (16 atoms, 24 k-points): 67 s (bands at 10 k-points) and 6.6 min (with a search for the band edges over many further k-points) on 16 vCPUs (AMD EPYC).", "Together these used 2.4 vCPU-hours."]}}